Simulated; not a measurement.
{"conductor": "Cu (fcc)", "boundary": "Σ5 (310)[001] symmetric tilt boundary", "disorientation_deg": 36.9, "guest": "Ti", "series": ["The resistance that guests add to the Σ5 (310)[001] symmetric tilt boundary of Cu (fcc)", "The resistance that Ti adds to conductors' grain boundaries"], "method": "Landauer transmission at zero bias between two semi-infinite perfect crystals, from plane-wave PAW DFT in our DFT code, in r²SCAN, PBEsol and LAK (the meta-GGA of Lebeda, Aschebrock and Kümmel), all on one structure. The junction's potential comes from a slab of 84 atoms, with about 15 Å or more of each crystal, k-points that span 38 Å or more, a Gaussian smearing of 0.1 eV and no search for lower electronic states. Each crystal's potential comes from a bulk run of its own. The plane waves fade out smoothly around 450 eV in r²SCAN, 360 eV in PBEsol and 570 eV in LAK. The conductance per area, G, is averaged over the electrons' energies at 300 K, with the atoms at rest, and is summed over 1,061 inequivalent k-points in r²SCAN, which the program refined. With G₁ and G₂ the perfect crystals' ballistic conductances, the specific resistance is 1/G − (1/G₁ + 1/G₂)/2, a formula that takes the arriving electrons' directions to be randomised. 1 fΩ m² is 10⁻¹⁵ Ω m². Those sizes and methods are of the cell with 4.95 guests per nm². The clean boundary has the same cutoffs, in its own repeat.", "structure_found_by": "The clean boundary is flat, ordered and at 0 K. 1,189 trials on interatomic potentials, ranked by the learned potential PET-MAD, proposed its forms. r²SCAN relaxed the best in a periodic bicrystal, whose boundaries are about 12 Å apart, and this is the lowest that ended soundly, or the simplest that ties with it. It was then set between two perfect crystals at r²SCAN's lattice, which were held at the offset of that bicrystal's grains, and r²SCAN relaxed the 17 Å between them again, in a slab with about 7 Å or more of each. At 1.24 guests per nm², a learned potential proposed the guest's sites, r²SCAN relaxed 7 of them, and the lowest sound one was taken. Each denser cell starts from that site in a smaller repeat, with no new search, so it needn't be the lowest form at its coverage, and whether it would form wasn't calculated. Every cell was relaxed as a bicrystal with guests at one of its two boundaries, whose grains could part and slide, and then between perfect crystals as the clean one was. The guests are an ordered array, and not a random one. Their moments are all parallel, and a cell that lost them in its first relaxation goes on without spin. Each spin's own resistance is what it would have alone, so those two don't combine into the total.", "tests": "On 15 ordered grain boundaries in 11 conductors, 25 Å of each crystal in the slab changed the resistance by at most 0.5%. Relaxing a region about 10 Å thicker around each of those boundaries changed its resistance by at most 2%. As a second code, SIESTA with TBtrans repeated 200 of our smaller ordered boundaries in PBEsol, on the same structures and by the same formula. Of those, 95 had a guest, and 183 were drawn at random. It gave no result on 2 more. Our DFT code's whole resistance differed from SIESTA's by a median 1.3%, and by at most 20%. In seven null tests, in which the guest was the host's own atom in a shaken supercell, the resistance came within 1.5% of the clean boundary's, and our margin for a real change is twice that. Without the refined run, what the guests add in the main method moved by a median 0.2% of the clean boundary's resistance, and by at most 3%, in 51 cells of 19 cases. A null test at copper's coherent twin was then 3.6% off, so without that run the margin is 7% at a boundary that reflects under a tenth.", "lab_check": "We found no usable measurement of what a known amount of an impurity adds to a boundary's resistance. On elemental metals' clean boundaries this method missed its lab check, as in earlier studies, since real polycrystals resisted up to several times as much.", "the_dilute_site": {"about": "In r²SCAN, PBEsol and RPBE, on r²SCAN's structures, scaled to each method's lattice, at a fixed length and at 0 K. A negative energy favours the boundary over the guest's lowest site in the bulk. In 20 tests, twice the area moved such an energy by about 0.04 eV on average (3 to 6% of the mean size), and by 0.2 eV at most. The lab check above isn't of these energies.", "sort": "in place of Cu", "distance_from_the_boundary's_plane_A": 0.0, "segregation_energy_eV": {"r²SCAN": -0.82, "PBEsol": -0.8, "RPBE": -0.65}}, "by_coverage": [{"guests_per_nm2": 1.24, "guests'_spacing_along_their_rows_and_between_those_A": [9.1, 8.8], "doubts": ["What a magnetic guest adds has differed up to tenfold between our functionals, and the main one needn't be the best. Outside MoSi2, our only test of such guests is that leaving out the refined run moved six by about 1% of the clean boundary's resistance, or less.", "Some of these results are doubtful; see the notes after them."], "results": {"r²SCAN": {"specific_resistance_fOhm_m2": 0.299, "conductance_per_fOhm_m2": 0.8532, "perfect_crystal's_ballistic_conductance_per_fOhm_m2": 1.15, "percent_of_channels_reflected": 25.5, "specific_resistance_by_spin_fOhm_m2": {"up": 0.676, "down": 0.523}, "program's_estimate_of_the_k_sum's_error_in_the_conductance_percent": 0.8}, "PBEsol": {"specific_resistance_fOhm_m2": 0.306, "conductance_per_fOhm_m2": 0.8499, "perfect_crystal's_ballistic_conductance_per_fOhm_m2": 1.15, "percent_of_channels_reflected": 26.0, "specific_resistance_by_spin_fOhm_m2": {"up": 0.611, "down": 0.611}, "program's_estimate_of_the_k_sum's_error_in_the_conductance_percent": 0.8}, "LDA": {"specific_resistance_fOhm_m2": 0.306, "conductance_per_fOhm_m2": 0.8498, "perfect_crystal's_ballistic_conductance_per_fOhm_m2": 1.15, "percent_of_channels_reflected": 26.0, "specific_resistance_by_spin_fOhm_m2": {"up": 0.612, "down": 0.612}, "program's_estimate_of_the_k_sum's_error_in_the_conductance_percent": 0.8}}, "clean_boundary's_specific_resistance_fOhm_m2": {"r²SCAN": 0.153, "PBEsol": 0.151, "LDA": 0.148}, "added_resistance_fOhm_m2": {"r²SCAN": 0.146, "PBEsol": 0.155, "LDA": 0.158}, "added_as_percent_of_the_clean": {"r²SCAN": 96, "PBEsol": 102, "LDA": 107}, "in_r²SCAN": {"guest's_neighbours_within_1.25_times_its_shortest_bonds_A": {"Cu": [2.65, 2.65, 2.7, 2.7, 2.7, 2.7, 2.83, 2.83, 2.83, 2.83, 2.84, 2.84, 2.87, 2.87]}, "widening_over_the_clean_boundary_A": 0.04, "grains'_slide_from_the_start_A": 0.0, "largest_change_in_a_distance_under_3.5_A_from_the_start_A": 0.03, "guest's_Bader_charge_e": 1.46}, "guest's_moment_muB": {"r²SCAN": 0.41, "PBEsol": 0.0, "LDA": 0.0}, "notes_on_the_results": {"doubts": ["The methods' moments on the guest differ by over half."]}}, {"guests_per_nm2": 2.47, "guests'_spacing_along_their_rows_and_between_those_A": [6.7, 6.1], "doubts": ["Some of these results are doubtful; see the notes after them."], "results": {"r²SCAN": {"specific_resistance_fOhm_m2": 0.464, "conductance_per_fOhm_m2": 0.7477, "perfect_crystal's_ballistic_conductance_per_fOhm_m2": 1.15, "percent_of_channels_reflected": 34.7, "program's_estimate_of_the_k_sum's_error_in_the_conductance_percent": 0.6}, "PBEsol": {"specific_resistance_fOhm_m2": 0.47, "conductance_per_fOhm_m2": 0.7461, "perfect_crystal's_ballistic_conductance_per_fOhm_m2": 1.15, "percent_of_channels_reflected": 35.0, "program's_estimate_of_the_k_sum's_error_in_the_conductance_percent": 0.6}, "LAK": {"specific_resistance_fOhm_m2": 0.464, "conductance_per_fOhm_m2": 0.7465, "perfect_crystal's_ballistic_conductance_per_fOhm_m2": 1.14, "percent_of_channels_reflected": 34.6, "program's_estimate_of_the_k_sum's_error_in_the_conductance_percent": 0.6}}, "clean_boundary's_specific_resistance_fOhm_m2": {"r²SCAN": 0.153, "PBEsol": 0.151, "LAK": 0.157}, "added_resistance_fOhm_m2": {"r²SCAN": 0.312, "PBEsol": 0.319, "LAK": 0.307}, "added_as_percent_of_the_clean": {"r²SCAN": 204, "PBEsol": 211, "LAK": 196}, "agreement": "All 3 methods with a value have it raise the resistance, by 196% to 211%.", "in_r²SCAN": {"guest's_neighbours_within_1.25_times_its_shortest_bonds_A": {"Cu": [2.63, 2.63, 2.69, 2.69, 2.69, 2.69, 2.81, 2.81, 2.86, 2.86, 2.87, 2.87, 2.87, 2.87]}, "widening_over_the_clean_boundary_A": 0.05, "grains'_slide_from_the_start_A": 0.0, "largest_change_in_a_distance_under_3.5_A_from_the_start_A": 0.13, "guest's_Bader_charge_e": 1.46}, "notes_on_the_results": {"doubts": ["In r²SCAN and PBEsol and LAK this cell or the clean one lacks the second, refined self-consistent run, so their difference is less sure."]}}, {"guests_per_nm2": 4.95, "guests'_spacing_along_their_rows_and_between_those_A": [3.6, 5.6], "doubts": ["Some of these results are doubtful; see the notes after them."], "results": {"r²SCAN": {"specific_resistance_fOhm_m2": 0.559, "conductance_per_fOhm_m2": 0.6979, "perfect_crystal's_ballistic_conductance_per_fOhm_m2": 1.14, "percent_of_channels_reflected": 39.0, "program's_estimate_of_the_k_sum's_error_in_the_conductance_percent": 0.7}, "PBEsol": {"specific_resistance_fOhm_m2": 0.573, "conductance_per_fOhm_m2": 0.6926, "perfect_crystal's_ballistic_conductance_per_fOhm_m2": 1.15, "percent_of_channels_reflected": 39.7, "program's_estimate_of_the_k_sum's_error_in_the_conductance_percent": 0.6}, "LAK": {"specific_resistance_fOhm_m2": 0.558, "conductance_per_fOhm_m2": 0.6974, "perfect_crystal's_ballistic_conductance_per_fOhm_m2": 1.14, "percent_of_channels_reflected": 38.9, "program's_estimate_of_the_k_sum's_error_in_the_conductance_percent": 0.6}}, "clean_boundary's_specific_resistance_fOhm_m2": {"r²SCAN": 0.153, "PBEsol": 0.151, "LAK": 0.157}, "added_resistance_fOhm_m2": {"r²SCAN": 0.406, "PBEsol": 0.421, "LAK": 0.401}, "added_as_percent_of_the_clean": {"r²SCAN": 266, "PBEsol": 279, "LAK": 255}, "agreement": "All 3 methods with a value have it raise the resistance, by 255% to 279%.", "in_r²SCAN": {"guest's_neighbours_within_1.25_times_its_shortest_bonds_A": {"Cu": [2.63, 2.63, 2.66, 2.66, 2.66, 2.66, 2.86, 2.86, 2.86, 2.86, 2.86, 2.86, 2.92, 2.92]}, "widening_over_the_clean_boundary_A": 0.15, "grains'_slide_from_the_start_A": 0.0, "largest_change_in_a_distance_under_3.5_A_from_the_start_A": 0.09, "guest's_Bader_charge_e": 1.48}, "notes_on_the_results": {"doubts": ["In r²SCAN and PBEsol and LAK this cell or the clean one lacks the second, refined self-consistent run, so their difference is less sure."]}}], "the_boundary": {"about": "In r²SCAN, for the clean boundary in the periodic bicrystal. A bond joins atoms within 3.05 Å. An atom is disturbed if its neighbours lie, as a root mean square, over a tenth of the shortest bond from their places in either grain.", "lattice_constants_A": [3.576, 3.576, 3.576], "energy_J_m2": 0.972, "excess_volume_A3_per_A2": 0.33, "repeat's_area_A2": 20.2, "the_boundary's_plane_is": "a mirror", "disturbed_atoms_per_nm2": 29.7, "net_bonds_missing_per_nm2": 14.8, "shortest_distances_A": {"bicrystal": {"Cu–Cu": 2.29}, "bulk": {"Cu–Cu": 2.53}}}, "structure_at_4.95_guests_per_nm2": {"guest's_place_among_the_atoms_between_counted_from_0": 14, "repeat_in_the_plane_A": [[3.5757, 0.0, 0.0], [0.0, 5.6536, 0.0]], "lower_crystal": {"fills_the_heights_below_A": 2.971, "vectors_A": [[-3.5757, 0.0, 0.0], [0.0, -5.6536, 0.0], [1.7878, -1.6961, 0.5654]], "atoms_A": [["Cu", 2.683, 4.811, 6.081]]}, "atoms_between_A": [["Cu", 0.895, 1.986, 3.253], ["Cu", 2.683, 0.289, 3.813], ["Cu", 0.895, 4.245, 4.376], ["Cu", 2.683, 2.548, 4.951], ["Cu", 0.895, 0.85, 5.51], ["Cu", 2.683, 4.811, 6.064], ["Cu", 0.895, 3.109, 6.634], ["Cu", 2.683, 1.405, 7.212], ["Cu", 0.895, 5.367, 7.766], ["Cu", 2.683, 3.693, 8.305], ["Cu", 0.895, 1.953, 8.895], ["Cu", 2.683, 0.291, 9.521], ["Cu", 0.895, 4.258, 10.034], ["Cu", 2.683, 2.552, 10.462], ["Ti", 0.895, 0.968, 11.642], ["Cu", 2.683, 4.689, 11.643], ["Cu", 2.683, 2.552, 12.823], ["Cu", 0.895, 4.258, 13.252], ["Cu", 2.683, 0.291, 13.765], ["Cu", 0.895, 1.952, 14.39], ["Cu", 2.683, 3.694, 14.98], ["Cu", 0.896, 5.368, 15.519], ["Cu", 2.683, 1.406, 16.073], ["Cu", 0.896, 3.11, 16.651], ["Cu", 2.684, 4.812, 17.221], ["Cu", 0.896, 0.851, 17.775], ["Cu", 2.684, 2.549, 18.334], ["Cu", 0.896, 4.246, 18.909], ["Cu", 2.684, 0.29, 19.473], ["Cu", 0.896, 1.987, 20.033]], "upper_crystal": {"fills_the_heights_above_A": 20.314, "vectors_A": [[3.5757, 0.0, 0.0], [0.0, 5.6536, 0.0], [-1.7878, 1.6961, 0.5654]], "atoms_A": [["Cu", 0.896, 0.854, 17.77]]}}, "run_times": ["r²SCAN relaxation between two leads, in our DFT code (54 atoms): 11 s on one H200.", "r²SCAN relaxation of a bicrystal and its third vector, in our DFT code, 3 runs (40 to 160 atoms): 172 to 1,004 s each on 32 vCPUs (AMD EPYC, Intel Xeon).", "r²SCAN relaxation of a bicrystal and its third vector, in our DFT code, 2 runs (80 to 160 atoms): 12 s each on one H200.", "r²SCAN relaxation between two leads, in our DFT code, in which at least one calculation stopped for want of memory: 474 s on 32 vCPUs (AMD EPYC).", "r²SCAN relaxation between two leads, in our DFT code, 2 runs (54 to 216 atoms): 195 to 3,726 s each on 32 vCPUs (Intel Xeon).", "transmission in our DFT code, with no result as it ran out of memory: 226 s on one H100.", "r²SCAN transmission in our DFT code, in which at least one calculation stopped for want of memory: 4,075 s on 32 vCPUs (Intel Xeon).", "r²SCAN transmission in our DFT code, 4 runs (84 to 336 atoms): 52 to 773 s each on one H100.", "PBEsol transmission in our DFT code, 3 runs (84 to 336 atoms): 75 to 749 s each on one H100.", "LDA transmission in our DFT code, 2 runs (84 to 336 atoms): 51 to 756 s each on one H100.", "PBEsol transmission in our DFT code (84 atoms): 1,316 s on 32 vCPUs (Intel Xeon).", "r²SCAN relaxation between two leads, in our DFT code (108 atoms): 15 s on one H100.", "LAK transmission in our DFT code, 2 runs (84 to 168 atoms): 74 to 147 s each on one H100.", "LAK transmission in our DFT code (84 atoms): 3,727 s on 32 vCPUs (Intel Xeon).", "r²SCAN relaxation of a bicrystal and its third vector, in our DFT code (40 atoms): 17 s on 16 vCPUs (AMD EPYC)."]}